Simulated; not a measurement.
{"formula": "WS2", "space_group": "P6_3/mmc", "property": "a dopant's or impurity's charge states, levels and formation energy", "of": {"defect": "Be on W's site"}, "series": ["Guests on W's site in WS2 (P6_3/mmc)", "Be on W's site in different crystals"], "results": {"r²SCAN+rVV10": {"method": {"name": "r²SCAN+rVV10 supercell at one k-point, searched from several starting structures in PBEsol, corrected for its size, and set against HSE06's band edges, with the energies of the states that are stable or nearly so from a larger supercell of 114 atoms at four k-points", "program": "VASP 6.6.1 for the supercells and the alignment of the band edges, and our DFT code for the host's permittivities, gap in HSE06 and competing phases, with our own scripts for the search, the relaxations and the size correction", "known_error": "As it's run here, against 16 measured levels of s and p elements on a site (12 in Si or Ge), this method was 0.09 eV off on average, or 7% of the gap (34% at worst), where guessing mid-gap is 31% off. That passed our mark. It gave no value for 2 more. The tests of the method as it's run here weren't blind: the calculation, and our rules for which values count, were refined after results on those cases had been seen, though nothing was fitted to them. Formation energies were checked only for 8 interstitial 3d metals in Si, and were 0.43 eV (16%) from measured ones on average, and mostly too low.", "formation_energies": "They are VASP's, all lowered by 0.01 eV, which is our DFT code's difference from it on single points at a charge of −1, each with its own elements. That is because VASP's PAW files here are lighter."}, "values": {"host_band_gap_in_HSE06_eV": 1.58, "stable_charges": [0, -1, -2], "further_charges_may_be_stable": true, "transition_levels": [{"charges": "0/-1", "above_valence_band_eV": 0.38, "below_conduction_band_eV": 1.2}, {"charges": "-1/-2", "above_valence_band_eV": 0.93, "below_conduction_band_eV": 0.65}], "formation_energy_with_fermi_level_at_valence_band_top_eV": {"+1": 4.59, "0": 4.26, "-1": 4.64, "-2": 5.57}, "formation_energy_with_fermi_level_in_mid_gap_eV": 3.85, "growth_for_these_energies": {"favours_the_defect": "most", "chemical_potentials_from_elements_at_0_K_eV": {"Be": -2.47, "W": -2.74}, "in_equilibrium_with": ["elemental S", "solid BeS from the Materials Project"]}}, "bader_charges": {"method": "Bader's partition of r²SCAN+rVV10's density in our DFT code, on VASP's structures and spins, in units of e. They are usually much smaller than formal charges.", "by_the_cell's_charge": {"0": {"guest": 1.67, "atom_that_it_replaces": 1.46, "nearest_neighbours": [{"element": "S", "count": 4, "mean_charge": -0.95, "in_the_perfect_crystal": -0.73}]}, "−1": {"guest": 1.67, "atom_that_it_replaces": 1.46, "nearest_neighbours": [{"element": "S", "count": 4, "mean_charge": -0.98, "in_the_perfect_crystal": -0.73}]}, "−2": {"guest": 1.65, "atom_that_it_replaces": 1.46, "nearest_neighbours": [{"element": "W", "count": 2, "mean_charge": 1.37, "in_the_perfect_crystal": 1.46}, {"element": "S", "count": 4, "mean_charge": -0.97, "in_the_perfect_crystal": -0.73}]}, "−3": {"guest": 1.68, "atom_that_it_replaces": 1.46, "nearest_neighbours": [{"element": "S", "count": 4, "mean_charge": -1.03, "in_the_perfect_crystal": -0.73}]}}}, "second_code": {"method": "Our DFT code repeated the stable states in r²SCAN+rVV10 as single points on VASP's structures and spins, with its own PAW files and its own energies of the elements. It then searched each for a lower electronic state, with the spin free and the atoms held. The structures, the band edges, any change in a larger supercell and any hydrogen-like estimate are taken from the first calculation, so those aren't checked.", "levels_above_valence_band": {"(0/−1)": {"VASP_eV": 0.38, "dft_eV": 0.37, "difference_as_percent_of_the_gap": -0.7}, "(−1/−2)": {"VASP_eV": 0.93, "dft_eV": 0.92, "difference_as_percent_of_the_gap": -0.5}}, "formation_energy_from_the_elements_in_mid_gap": {"VASP_eV": 4.12, "dft_eV": 4.12, "difference_as_percent": -0.2}, "search_by_charge": {"0": "It found no state more than 0.05 eV lower.", "−1": "It found no state more than 0.05 eV lower.", "−2": "It found no state more than 0.05 eV lower.", "−3": "It found no state more than 0.05 eV lower."}}, "g0w0": {"method": "Our DFT code ran G₀W₀ from r²SCAN, without spin–orbit coupling, on the host's own cell, with a k-mesh of 5×5×2, and on the defect's closed shells, with the supercell's 54 sites and one k-point. A closed shell's quasiparticle gives the level with the atoms held, and our own code corrects that for the cell's size, taking its charge as a point. It also adds the change that treating the layers as dielectric slabs makes to r²SCAN+rVV10's level in that cell. VASP's energy of the relaxation that follows is added where an electron leaves, and subtracted where one arrives. A level that takes several electrons at once is the mean of its steps. These levels weren't converged in the cell's size or checked against measurements, and a d or f level can depend strongly on the functional from which G₀W₀ starts.", "host's_gap_eV": 1.58, "levels": {"(0/−1)": {"r²SCAN+rVV10's_level_as_percent_of_HSE06's_gap": 24, "G₀W₀'s_level_above_its_valence_band_eV": 0.32, "as_percent_of_its_gap": 20, "steps": [{"from_charge": 0, "to_charge": -1, "G₀W₀'s_level_with_the_atoms_held_eV": 0.47, "r²SCAN+rVV10's_relaxation_energy_eV": 0.04, "change_in_a_larger_supercell_eV": -0.11}]}, "(−1/−2)": {"r²SCAN+rVV10's_level_as_percent_of_HSE06's_gap": 59, "G₀W₀'s_level_above_its_valence_band_eV": 0.98, "as_percent_of_its_gap": 62, "steps": [{"from_charge": -2, "to_charge": -1, "G₀W₀'s_level_with_the_atoms_held_eV": 0.81, "doubt": "Relaxed from its copy nearest the initial structure, the final state lies 0.09 eV higher in this supercell, so the relaxation energy is unsure by at least that difference.", "change_in_a_larger_supercell_eV": -0.1}]}}}}, "HSE06": {"method": {"name": "HSE06 supercell at one k-point, with the atoms relaxed from where r²SCAN+rVV10 left them after a search in PBEsol, and also from where the other hybrid did, and corrected for its size, with r²SCAN+rVV10's changes of energy in a larger supercell of 114 atoms at four k-points", "program": "Our DFT code, after the semilocal runs in VASP 6.6.1, with our own scripts for the search, the relaxations and the size correction", "known_error": "As it's run here, against 18 measured levels of s and p elements on a site (13 in Si or Ge), this method was 0.08 eV off on average, or 9% of the gap (36% at worst), and mostly too high, where guessing mid-gap is 32% off. That passed our mark. The tests of the method as it's run here weren't blind: the calculation, and our rules for which values count, were refined after results on those cases had been seen, though nothing was fitted to them."}, "values": {"host_band_gap_eV": 1.59, "stable_charges": [0, -1, -2], "further_charges_may_be_stable": true, "transition_levels": [{"charges": "0/-1", "above_valence_band_eV": 0.27, "below_conduction_band_eV": 1.32}, {"charges": "-1/-2", "above_valence_band_eV": 0.8, "below_conduction_band_eV": 0.79}]}}, "DD-RSH-CAM": {"method": {"name": "DD-RSH-CAM supercell at one k-point, with the atoms relaxed from where r²SCAN+rVV10 left them after a search in PBEsol, and also from where the other hybrid did, and corrected for its size, with r²SCAN+rVV10's changes of energy in a larger supercell of 114 atoms at four k-points", "program": "Our DFT code, after the semilocal runs in VASP 6.6.1, with our own scripts for the search, the relaxations and the size correction", "known_error": "As it's run here, against 16 measured levels of s and p elements on a site (13 in Si or Ge), this method was 0.10 eV off on average, or 10% of the gap (42% at worst), and mostly too high, where guessing mid-gap is 31% off. That passed our mark. It gave no value for 2 more. The tests of the method as it's run here weren't blind: the calculation, and our rules for which values count, were refined after results on those cases had been seen, though nothing was fitted to them."}, "values": {"host_band_gap_eV": 1.62, "stable_charges": [0, -1, -2], "further_charges_may_be_stable": true, "transition_levels": [{"charges": "0/-1", "above_valence_band_eV": 0.29, "below_conduction_band_eV": 1.33}, {"charges": "-1/-2", "above_valence_band_eV": 0.86, "below_conduction_band_eV": 0.76}]}}}, "formation_energy_from_the_elements_in_mid_gap": {"about": "The guest comes from its element at 0 K, and any atom that it replaces returns to its own, so no compound limits their chemical potentials. The Fermi level is in the middle of HSE06's gap, and each method has its own lowest charge there. The elements have r²SCAN's structures and magnetic orders in each method, but for weak moments and moves worth under 0.05 eV, and any change that r²SCAN found in a larger supercell is added in each. Unless it's noted otherwise, the r²SCAN and rev-vdW-DF2 values are VASP's, shifted by our DFT code's difference from it on single points in r²SCAN. The HSE06 value comes from the same code and supercells as its levels, with no dispersion forces. The rev-vdW-DF2 value comes from single points in VASP on r²SCAN's structures and spins, at each charge within 0.5 eV of the lowest in r²SCAN. HSE06's and rev-vdW-DF2's formation energies haven't been checked against measurements. HSE06's value rests on elemental W, and a hybrid is poorly suited to a metal with partly filled d bands.", "r²SCAN+rVV10": {"program": "VASP, shifted towards our DFT code", "charge": -1, "energy_eV": 4.12}, "HSE06": {"program": "our DFT code", "charge": -1, "energy_eV": 4.32, "by_charge_with_fermi_level_at_valence_band_top_eV": {"0": 4.84, "−1": 5.11, "−2": 5.91}}, "rev-vdW-DF2": {"program": "VASP, shifted towards our DFT code", "charge": -1, "energy_eV": 3.94}, "agreement": {"on_the_sign": "they agree", "spread_eV": 0.38, "spread_as_percent_of_the_mean_size": 9}}, "explaining_quantities": {"about": "These are for the first supercell, and the charges that came out stable, except those whose energy is only an estimate. Each functional relaxes from the last one's structure, and stops once it's predicted to gain under 8 meV more (16 in r²SCAN, after its first step), so distances may be a few hundredths of an Å off its own minimum, or still the last one's. One k-point can split bonds that should be equal, by as much as 6% for a soft centre in a narrow gap, and so a splitting of that size doesn't show a real distortion. A guest's move off its site may be false too. Orbitals are Kohn–Sham ones at the supercell's one k-point, which misses the band edges, and count from that functional's own valence-band top with no correction for the cell's charge, so they aren't transition levels. The nearest atoms needn't all be bonded.", "host_band_edges_on_r²SCAN+rVV10's_structure_with_the_mean_potentials_aligned": {"r²SCAN+rVV10": {"valence_band_top_eV": 0.0, "conduction_band_bottom_eV": 1.15}, "HSE06": {"valence_band_top_eV": -0.25, "conduction_band_bottom_eV": 1.33}}, "host_static_permittivity_in_r²SCAN_principal_values": [5.4, 13.3, 13.3], "r²SCAN+rVV10": {"moments_and_shares": "within VASP's atomic spheres", "nearest_atoms_of_the_replaced_atom_Å": {"S": [2.4, 2.4, 2.41, 2.41, 2.41, 2.41]}, "by_charge": {"0": {"nearest_atoms_Å": {"S": [2.03, 2.11, 2.12, 2.23], "W": [3.02, 3.03]}, "guest_off_its_site_Å": 0.82, "largest_move_of_a_host_atom_Å": 0.58, "the_cell's_moment_μB": 0, "highest_filled_orbital": {"eV": -0.27, "percent_on_the_guest": 0}, "lowest_empty_orbital": {"eV": 0.1, "percent_on_the_guest": 0}}, "-1": {"no_atom_moved_in_this_functional": true, "nearest_atoms_Å": {"S": [2.03, 2.1, 2.11, 2.21], "W": [3.02, 3.02]}, "guest_off_its_site_Å": 0.79, "largest_move_of_a_host_atom_Å": 0.57, "the_cell's_moment_μB": 1, "moment_on_the_guest_μB": 0.0, "highest_filled_orbital": {"eV": 0.27, "percent_on_the_guest": 0}, "lowest_empty_orbital": {"eV": 0.58, "percent_on_the_guest": 0}}, "-2": {"no_atom_moved_in_this_functional": true, "nearest_atoms_Å": {"S": [2.17, 2.18, 2.2, 2.2], "W": [2.61, 2.62]}, "guest_off_its_site_Å": 0.71, "largest_move_of_a_host_atom_Å": 0.09, "the_cell's_moment_μB": 0, "highest_filled_orbital": {"eV": 0.54, "percent_on_the_guest": 1}, "lowest_empty_orbital": {"eV": 0.99, "percent_on_the_guest": 1}}, "-3": {"is_settled": false, "no_atom_moved_in_this_functional": true, "nearest_atoms_Å": {"S": [2.05, 2.12, 2.12, 2.18], "W": [3.0, 3.02]}, "guest_off_its_site_Å": 0.65, "largest_move_of_a_host_atom_Å": 0.47, "the_cell's_moment_μB": 1, "moment_on_the_guest_μB": 0.01, "highest_filled_orbital": {"eV": 1.05, "percent_on_the_guest": 1}, "lowest_empty_orbital": {"eV": 1.26, "percent_on_the_guest": 1}}}}, "HSE06": {"moments_and_shares": "Hirshfeld's and Voronoi's, in our DFT code", "nearest_atoms_of_the_replaced_atom_Å": {"S": [2.39, 2.39, 2.4, 2.4, 2.4, 2.4]}, "by_charge": {"0": {"nearest_atoms_Å": {"S": [2.02, 2.1, 2.11, 2.24], "W": [3.03, 3.03]}, "guest_off_its_site_Å": 0.81, "largest_move_of_a_host_atom_Å": 0.57, "the_cell's_moment_μB": 0, "highest_filled_orbital": {"eV": -0.4, "percent_on_the_guest": 1}, "lowest_empty_orbital": {"eV": 0.48, "percent_on_the_guest": 2}}, "-1": {"nearest_atoms_Å": {"S": [2.02, 2.1, 2.11, 2.21], "W": [3.02, 3.02]}, "guest_off_its_site_Å": 0.79, "largest_move_of_a_host_atom_Å": 0.57, "the_cell's_moment_μB": 1, "moment_on_the_guest_μB": 0.01, "highest_filled_orbital": {"eV": 0.2, "percent_on_the_guest": 2}, "lowest_empty_orbital": {"eV": 0.97, "percent_on_the_guest": 2}}, "-2": {"no_atom_moved_in_this_functional": true, "nearest_atoms_Å": {"S": [2.17, 2.17, 2.19, 2.2], "W": [2.61, 2.62]}, "guest_off_its_site_Å": 0.71, "largest_move_of_a_host_atom_Å": 0.09, "the_cell's_moment_μB": 0, "highest_filled_orbital": {"eV": 0.55, "percent_on_the_guest": 2}, "lowest_empty_orbital": {"eV": 1.41, "percent_on_the_guest": 2}}, "-3": {"is_settled": false, "nearest_atoms_Å": {"S": [2.04, 2.12, 2.12, 2.17], "W": [3.0, 3.02]}, "guest_off_its_site_Å": 0.64, "largest_move_of_a_host_atom_Å": 0.48, "the_cell's_moment_μB": 1, "moment_on_the_guest_μB": 0.02, "highest_filled_orbital": {"eV": 1.16, "percent_on_the_guest": 3}, "lowest_empty_orbital": {"eV": 1.74, "percent_on_the_guest": 2}}}}, "DD-RSH-CAM": {"moments_and_shares": "Hirshfeld's and Voronoi's, in our DFT code", "nearest_atoms_of_the_replaced_atom_Å": {"S": [2.39, 2.39, 2.4, 2.4, 2.4, 2.4]}, "by_charge": {"0": {"nearest_atoms_Å": {"S": [2.02, 2.1, 2.11, 2.23], "W": [3.03, 3.03]}, "guest_off_its_site_Å": 0.82, "largest_move_of_a_host_atom_Å": 0.58, "the_cell's_moment_μB": 0, "highest_filled_orbital": {"eV": -0.32, "percent_on_the_guest": 2}, "lowest_empty_orbital": {"eV": 0.49, "percent_on_the_guest": 2}}, "-1": {"nearest_atoms_Å": {"S": [2.02, 2.1, 2.11, 2.21], "W": [3.02, 3.02]}, "guest_off_its_site_Å": 0.79, "largest_move_of_a_host_atom_Å": 0.57, "the_cell's_moment_μB": 1, "moment_on_the_guest_μB": 0.01, "highest_filled_orbital": {"eV": 0.24, "percent_on_the_guest": 2}, "lowest_empty_orbital": {"eV": 1.02, "percent_on_the_guest": 2}}, "-2": {"no_atom_moved_in_this_functional": true, "nearest_atoms_Å": {"S": [2.17, 2.17, 2.19, 2.19], "W": [2.61, 2.62]}, "guest_off_its_site_Å": 0.71, "largest_move_of_a_host_atom_Å": 0.09, "the_cell's_moment_μB": 0, "highest_filled_orbital": {"eV": 0.55, "percent_on_the_guest": 2}, "lowest_empty_orbital": {"eV": 1.45, "percent_on_the_guest": 2}}, "-3": {"is_settled": false, "nearest_atoms_Å": {"S": [2.04, 2.12, 2.12, 2.17], "W": [3.0, 3.02]}, "guest_off_its_site_Å": 0.65, "largest_move_of_a_host_atom_Å": 0.48, "the_cell's_moment_μB": 1, "moment_on_the_guest_μB": 0.02, "highest_filled_orbital": {"eV": 1.12, "percent_on_the_guest": 3}, "lowest_empty_orbital": {"eV": 1.76, "percent_on_the_guest": 2}}}}}, "structure": {"host": {"relaxed_in": "r²SCAN+rVV10", "relaxed_by": "our DFT code", "cell": {"a": 3.17, "c": 12.494}, "sites": [["W", "2c", "1/3", "2/3", 0.25], ["S", "4f", "1/3", "2/3", 0.6249]], "starting_structure": "a measured one from the Crystallography Open Database"}, "defect_in_r²SCAN+rVV10": {"supercell_vectors_Å": [[9.511, 0.0, 0.0], [4.756, 8.237, 0.0], [0.0, 0.0, 12.494]], "the_16_nearest_atoms_from_the_guest_by_charge_Å": {"0": [["S", -1.52, -0.87, -1.02], ["S", 1.81, -0.83, -0.69], ["S", 0.18, 1.99, -0.69], ["S", -1.0, -0.57, 1.91], ["W", -1.34, -2.62, 0.7], ["W", -2.94, 0.15, 0.71], ["S", 1.92, -0.85, 2.4], ["S", 0.21, 2.12, 2.42], ["W", 1.87, -2.7, 0.83], ["W", -1.4, 2.99, 0.84], ["W", 3.41, 0.07, 0.9], ["W", 1.76, 2.93, 0.9], ["S", 0.25, -3.55, -0.77], ["S", -2.95, 2.0, -0.77], ["S", 3.32, 1.92, -0.65], ["S", 0.24, 0.15, -3.91]], "-1": [["S", -1.51, -0.87, -1.04], ["S", 1.8, -0.81, -0.71], ["S", 0.19, 1.98, -0.7], ["S", -1.0, -0.57, 1.89], ["W", -2.94, 0.16, 0.69], ["W", -1.34, -2.62, 0.69], ["S", 1.91, -0.86, 2.38], ["S", 0.21, 2.11, 2.38], ["W", 1.85, -2.67, 0.81], ["W", -1.39, 2.95, 0.81], ["W", 3.41, 0.08, 0.86], ["W", 1.76, 2.93, 0.86], ["S", 0.26, -3.56, -0.79], ["S", -2.95, 2.01, -0.79], ["S", 3.33, 1.93, -0.69], ["S", 0.24, 0.15, -3.94]], "-2": [["S", -0.61, 1.47, -1.48], ["S", 0.97, -1.27, -1.48], ["S", -0.61, 1.46, 1.52], ["S", 0.97, -1.27, 1.52], ["W", 1.02, 2.41, 0.02], ["W", 2.6, -0.33, 0.02], ["S", -2.24, -1.3, -1.49], ["S", -2.25, -1.31, 1.56], ["W", -2.2, 2.48, 0.02], ["W", 1.05, -3.15, 0.02], ["S", 2.6, 1.5, -1.54], ["S", 2.6, 1.5, 1.59], ["W", -3.82, -0.39, 0.03], ["W", -2.25, -3.12, 0.03], ["S", -3.73, 1.46, -1.51], ["S", -0.6, -3.97, -1.51]], "-3, not settled": [["S", -1.46, -0.86, 1.15], ["S", 1.8, -0.77, 0.83], ["S", 0.24, 1.93, 0.85], ["S", -1.06, -0.63, -1.8], ["W", -2.95, 0.15, -0.53], ["W", -1.34, -2.65, -0.53], ["S", 0.26, 2.07, -2.21], ["S", 1.92, -0.83, -2.21], ["W", -1.33, 2.93, -0.65], ["W", 1.88, -2.64, -0.65], ["W", 1.84, 2.92, -0.66], ["W", 3.47, 0.11, -0.67], ["S", -2.9, 2.01, 0.95], ["S", 0.3, -3.54, 0.95], ["S", 3.4, 1.95, 0.9], ["S", -2.9, 1.95, -2.15]]}}}, "notes": {"on all the methods": ["Charges from +2 to −4 were calculated, in a supercell of 54 atoms whose images lie 9.5 Å apart. There, at one mean-value k-point, away from Γ, VASP relaxed 120 defect structures with PBEsol, and then, with r²SCAN+rVV10, the best at each charge that the defect held. A relaxation stops, often at its first step in the second functional, once it is predicted to gain under 4 meV more in the first or 8 meV in the second (16 after its first step), and that gain is counted. One that runs out of steps may have up to 50 meV left. The size correction (after Kumagai and Oba) uses a static permittivity of 5.4 to 13.3 by axis. That correction takes the crystal as uniform, and served for the search's comparisons of sites, structures and spins in PBEsol and r²SCAN+rVV10, and for relaxation energies. For the formation energies and levels it was then replaced, in each functional and supercell, by a like correction for a Gaussian charge in a stack of dielectric slabs, one for each layer, with 0.8 Å of vacuum between them and the same overall permittivities. That includes a dipole across the nearest gap between layers, whose size was matched to the far atoms' potentials. None of the tests against measurements used the slabs. Of the structures in PBEsol, 72 began from random distortions, at charges of +1, 0, −1, −2, −3 and −4. Where PBEsol left other forms near the best there, the lowest few were relaxed in r²SCAN+rVV10 too. Last, five in PBEsol began from the best structure of a nearby charge. That stage, with its finds carried to nearby charges, lowered the first supercell's own state by 0.06 eV at −3 and 0.07 eV at −4. Since the first supercell's size can decide between close structures, four more of them, at charges of 0 and −2, were relaxed in r²SCAN+rVV10 in a larger one too. No clearly lower state came of that.", "This Be has no valence electron left to give once the defect's charge is −2, so at 0 the further holes are on the host's atoms.", "Only the nearest neighbours are listed, so longer bonds may be left out.", "Every value leaves out spin–orbit coupling, which in r²SCAN+rVV10 narrows the host's gap by 0.05 eV (4%).", "The host was relaxed with its symmetry kept. On a coarser k-mesh that both codes took, VASP's gap with the supercell's PAW files differs from our DFT code's in HSE06 by +0.033 eV (+2.1%), and in DD-RSH-CAM by +0.042 eV (+2.6%). The conduction-band bottom is set by our DFT code's gap, so depths below it from VASP's cells would change by as much against VASP's own.", "DD-RSH-CAM's share of exact exchange comes from the electronic permittivity in r²SCAN, and wasn't made self-consistent. Fitted to the screening in the random-phase approximation on r²SCAN's bands, its inverse range is 1.40 Å⁻¹.", "The search can still miss a lower structure. In 91 settled defects of a random sample, twelve further random starting structures at each charge that they held lowered the least energy at some Fermi level by over 0.1 eV in 11, in r²SCAN's first supercell. The median of those falls was 0.4 eV (17% of the gap), and the largest 1.9 eV. Counting unstable charges too, 27 of 424 states fell by over 0.1 eV. This record's values include no such further random structures.", "At a charge of −3 and −4, the stage with random starts replaced the search's earlier state, for a gain of under 0.5 eV. That earlier state didn't go on to any larger supercell or hybrid, where it could be the lower. ", "To scale any error here, 0.1 eV is 6.3% of this crystal's gap in HSE06. The tests and other runs of ours that the methods' notes cite mostly used earlier builds of the programs."], "on r²SCAN+rVV10": ["Aligned by the mean electrostatic potential, HSE06's valence-band top lies 0.25 eV below r²SCAN+rVV10's, and its conduction-band bottom 0.19 eV above r²SCAN+rVV10's, whose gap is 1.15 eV with the supercell's settings. Unless it is said below, a deep level stays put while those edges move, so its depth changes by that edge's shift.", "With r²SCAN+rVV10, VASP also relaxed the states that are stable or nearly so in a larger supercell, of 114 atoms whose images lie 13.8 Å apart, and corrected them likewise. That changed their energies by +0.20 eV at 0, +0.09 eV at −1, −0.01 eV at −2, −0.08 eV at −3 and −0.18 eV at −4. In that cell they and the perfect crystal were last relaxed with four k-points in place of one, which by itself changed their energies by up to 0.04 eV. The results include those changes, while the structures and the relaxation that follows a capture are the first cell's. Any other charge takes the change of the nearest one that was repeated. Counting from the valence-band top, the first cell alone gave (0/−1) at 0.48 eV; (−1/−2) at 1.03 eV; (−2/−3) at 1.50 eV. Not all of that is settled. A still larger cell might move (0/−1) and (−1/−2) by up to as much again, either way.", "No positive state was found to be stable in the gap (though the crossing (+1/0) lies only 0.33 eV inside the valence band).", "At a charge of −2, it has 4 S at 2.17 to 2.20 Å and 2 W at 2.62 Å, where W had 6 S at 2.41 Å (of which 2 S are now 2.99 to 3.04 Å away), and lies 0.7 Å off the site. At a charge of −1, with one unpaired electron and 66% of the atoms' spin on three W, it has 4 S at 2.03 to 2.21 Å, where W had 6 S at 2.41 Å (of which 2 S are now 3.18 Å away), and lies 0.8 Å off the site. At a charge of −3, with one unpaired electron and 69% of the atoms' spin on four W, it has 4 S at 2.05 to 2.18 Å, where W had 6 S at 2.41 Å (of which 2 S are now 3.04 Å away), and lies 0.6 Å off the site. At a charge of 0, it has 4 S at 2.03 to 2.23 Å, where W had 6 S at 2.41 Å (of which 2 S are now 3.19 to 3.22 Å away), and lies 0.8 Å off the site.", "At a charge of −2 the defect can capture a hole from the valence-band top, which frees 0.93 eV. Its luminescence isn't settled, since too much of its relaxation depends on how the final state lies in the supercell. The atoms then move, by 6.1 amu^½ Å in mass-weighted distance. Any error in HSE06's gap passes into these energies. The two charges' structures weren't found in matching places and orientations, and copies that are alike in the crystal can differ in energy in this supercell at its one k-point. So the final state was relaxed again from its copy nearest the initial structure, and ended 0.09 eV higher.", "Each layer's mean position in its plane was held, since in a supercell one defect can make whole layers slide, as it couldn't in a large crystal. The spin isn't settled, since in the first supercell, with two unpaired electrons the charge of 0 lies only about 0.06 eV higher than with none; and with three unpaired electrons the charge of −1 lies only about 0.09 eV higher than with one; and with two unpaired electrons the charge of −2 lies only about 0.10 eV higher than with none. No sure result came of the search for a distortion that traps a hole at a charge of −2, so a lower state at a charge of −1 may have been missed.", "At a charge of −3 the last electron lies on the host, is repelled by the defect, and is bound by less than the conduction-band bottom moves from r²SCAN to HSE06, so that charge isn't counted. Whether a charge more negative than −2 is stable isn't known, since that turns on an energy that this method can't give.", "These numbers aren't settled, and are only for information. With the Fermi level at the valence-band top, the formation energy came out at 6.99 eV at a charge of −3 and 8.92 eV at −4. Counted from the valence-band top, the runs put the level (−2/−3) at 1.43 eV.", "With the Fermi level at the valence-band top, the formation energy is 5.27 eV at a charge of +2. By these runs that charge is never stable, and in a larger cell the defect may not keep it.", "At a charge of +1, where it isn't stable, the last carriers may be the band's own, which only so small a cell holds near the defect.", "The chemical potentials rest on energies at 0 K in r²SCAN+rVV10, by our DFT code, of the elements, the host and any competing phases, each relaxed within its symmetry and searched for lower magnetic states in small cells. Those phases were picked from lists of known and predicted crystals by earlier calculations and learned potentials' estimates, so one may have been missed. Unmeasured cells that seem to be only the host with a little of the guest weren't counted."], "on HSE06": ["Our DFT code then relaxed the perfect cell and eleven of the defect's structures in HSE06, on the same lattice but without dispersion forces. The perfect cell's atoms moved by up to 0.01 Å, which gained 0.04 eV, and the defect's structures were given the same moves beforehand. The valence-band top and the gap of 1.59 eV are HSE06's by our DFT code for the crystal's own cell, whose atoms were relaxed likewise, but on a k-mesh and with its symmetry kept. That widened the gap by 0.01 eV.", "A charge of −3 isn't counted, since in r²SCAN the last carrier at −3 lies on the host, and is repelled by the defect.", "At each structure's end our DFT code searched for a lower electronic state, with the net spin free. The atoms were held in that search, so it can miss a state that is lower only once they have moved. At a charge of +2 it found a state 0.07 eV lower, with a net moment of 0.0 μB, which isn't counted, since a carrier is in a band or a wide orbital there, which gains too much by exchange with itself in so small a cell. At a charge of 0 the state that counts is that search's, with opposed moments and no net spin, and lies 0.04 eV below the state with no net spin from which the search began, which is part of its gain on relaxing.", "At a charge of 0 the defect was also relaxed from the structure and spin that it has in DD-RSH-CAM, which gave no clearly lower state that it holds tightly.", "With r²SCAN+rVV10, VASP also relaxed the states that are stable or nearly so in a larger supercell, of 114 atoms whose images lie 13.8 Å apart, and corrected them likewise. That changed their energies by +0.20 eV at 0, +0.09 eV at −1, −0.01 eV at −2, −0.08 eV at −3 and −0.18 eV at −4. In that cell they and the perfect crystal were last relaxed with four k-points in place of one, which by itself changed their energies by up to 0.04 eV. HSE06 wasn't run in that cell, and its energies at those charges are given the same changes. A still larger cell might move a level by up to as much again, either way. Any other charge takes the change of the nearest one that was repeated.", "As the Fermi level rises through the gap, the defect's charge seems to go from 0 to −1, then −2, then −3. (0/−1) lies 0.27 eV above the valence-band top and 1.32 eV below the conduction-band bottom. (−1/−2) lies 0.80 eV above the valence-band top and 0.79 eV below the conduction-band bottom. (−2/−3) isn't settled, and came out 1.33 eV above the valence-band top and 0.26 eV below the conduction-band bottom. No positive state was found to be stable in the gap (though the crossing (+1/0) lies only 0.26 eV inside the valence band).", "Counting from the valence-band top, the study from r²SCAN+rVV10's energies, in HSE06's gap of 1.58 eV on r²SCAN's structure, has (0/−1) at 0.38 eV; (−1/−2) at 0.93 eV; (−2/−3) at 1.43 eV. Not all of that study's levels are settled.", "At a charge of −2, it has 4 S at 2.17 to 2.20 Å and 2 W at 2.62 Å, where W had 6 S at 2.40 Å (of which 2 S are now 2.99 to 3.03 Å away), and lies 0.7 Å off the site. At a charge of −1, with one unpaired electron and 47% of the atoms' spin on two W, it has 4 S at 2.02 to 2.21 Å, where W had 6 S at 2.40 Å (of which 2 S are now 3.16 Å away), and lies 0.8 Å off the site. At a charge of −3, with one unpaired electron and 61% of the atoms' spin on four W, it has 4 S at 2.04 to 2.17 Å, where W had 6 S at 2.40 Å (of which 2 S are now 3.04 Å away), and lies 0.6 Å off the site. At a charge of 0, it has 4 S at 2.02 to 2.24 Å, where W had 6 S at 2.40 Å (of which 2 S are now 3.18 to 3.21 Å away), and lies 0.8 Å off the site.", "The defect's own relaxation in HSE06 gained 0.01 eV at +2, 0.01 eV at +1, 0.04 eV at 0, 0.02 eV at −1, 0.00 eV at −2, 0.01 eV at −3 and 0.01 eV at −4.", "At a charge of −2 the defect can capture a hole from the valence-band top, which frees 0.80 eV. Its luminescence isn't settled, since too much of its relaxation depends on how the final state lies in the supercell. The atoms then move, by 6.1 amu^½ Å in mass-weighted distance. Any error in HSE06's gap passes into these energies. The two charges' structures weren't found in matching places and orientations, and copies that are alike in the crystal can differ in energy in this supercell at its one k-point. So the final state was relaxed again from its copy nearest the initial structure, and ended 0.08 eV higher.", "Each layer's mean position in its plane was held, since in a supercell one defect can make whole layers slide, as it couldn't in a large crystal. That near the conduction-band bottom, and at so high a charge, (−2/−3) may not lie in the gap at all, given the error of the correction for the cell's size. No sure result came of the search for a distortion that traps a hole at a charge of −2, so a lower state at a charge of −1 may have been missed."], "on DD-RSH-CAM": ["Our DFT code then relaxed the perfect cell and eleven of the defect's structures in DD-RSH-CAM, on the same lattice but without dispersion forces. The perfect cell's atoms moved by up to 0.01 Å, which gained 0.03 eV, and the defect's structures were given the same moves beforehand. The valence-band top and the gap of 1.62 eV are DD-RSH-CAM's by our DFT code for the crystal's own cell, whose atoms were relaxed likewise, but on a k-mesh and with its symmetry kept. That widened the gap by 0.01 eV. DD-RSH-CAM's share of exact exchange falls from 100% at short range to 9% at long range, which is the inverse of the crystal's electronic permittivity, and is half way between at 0.3 Å. Where a band edge is made of d levels whose shell isn't full, DD-RSH-CAM's gap can be far too wide: by 1 to 3 eV in the monoxides from MnO to NiO (Liu et al., 2020, J. Phys.: Condens. Matter 32, 015502). In our tests it is 0.7 eV too wide in TiO₂, whose shell is empty, and in LiCoO₂, whose cobalt has no moment, it is 6.5 eV where HSE06 gives 4.2.", "A charge of −3 isn't counted, since in r²SCAN the last carrier at −3 lies on the host, and is repelled by the defect.", "At each structure's end our DFT code searched for a lower electronic state, with the net spin free. The atoms were held in that search, so it can miss a state that is lower only once they have moved. At a charge of +2 it found a state 0.04 eV lower, with a net moment of 0.0 μB, which isn't counted, since a carrier is in a band or a wide orbital there, which gains too much by exchange with itself in so small a cell.", "At a charge of 0 the defect was also relaxed from the structure and spin that it has in HSE06, which gave no clearly lower state that it holds tightly.", "With r²SCAN+rVV10, VASP also relaxed the states that are stable or nearly so in a larger supercell, of 114 atoms whose images lie 13.8 Å apart, and corrected them likewise. That changed their energies by +0.20 eV at 0, +0.09 eV at −1, −0.01 eV at −2, −0.08 eV at −3 and −0.18 eV at −4. In that cell they and the perfect crystal were last relaxed with four k-points in place of one, which by itself changed their energies by up to 0.04 eV. DD-RSH-CAM wasn't run in that cell, and its energies at those charges are given the same changes. A still larger cell might move a level by up to as much again, either way. Any other charge takes the change of the nearest one that was repeated.", "As the Fermi level rises through the gap, the defect's charge seems to go from 0 to −1, then −2, then −3. (0/−1) lies 0.29 eV above the valence-band top and 1.33 eV below the conduction-band bottom. (−1/−2) lies 0.86 eV above the valence-band top and 0.76 eV below the conduction-band bottom. (−2/−3) isn't settled, and came out 1.36 eV above the valence-band top and 0.26 eV below the conduction-band bottom. No positive state was found to be stable in the gap (though the crossing (+1/0) lies only 0.17 eV inside the valence band).", "Counting from the valence-band top, the study from r²SCAN+rVV10's energies, in HSE06's gap of 1.6 eV, has (0/−1) at 0.38 eV; (−1/−2) at 0.93 eV; (−2/−3) at 1.43 eV. That puts (0/−1) 1.20 eV, (−1/−2) 0.65 eV and (−2/−3) 0.15 eV below HSE06's conduction-band bottom. Not all of that study's levels are settled.", "At a charge of −2, it has 4 S at 2.17 to 2.19 Å and 2 W at 2.62 Å, where W had 6 S at 2.40 Å (of which 2 S are now 2.99 to 3.03 Å away), and lies 0.7 Å off the site. At a charge of −1, with one unpaired electron and 55% of the atoms' spin on three W, it has 4 S at 2.02 to 2.21 Å, where W had 6 S at 2.40 Å (of which 2 S are now 3.17 Å away), and lies 0.8 Å off the site. At a charge of −3, with one unpaired electron and 59% of the atoms' spin on four W, it has 4 S at 2.04 to 2.17 Å, where W had 6 S at 2.40 Å (of which 2 S are now 3.04 Å away), and lies 0.7 Å off the site. At a charge of 0, it has 4 S at 2.02 to 2.23 Å, where W had 6 S at 2.40 Å (of which 2 S are now 3.19 to 3.22 Å away), and lies 0.8 Å off the site.", "The defect's own relaxation in DD-RSH-CAM gained 0.01 eV at +2, 0.01 eV at +1, 0.00 eV at 0, 0.01 eV at −1, 0.00 eV at −2, 0.00 eV at −3 and 0.01 eV at −4.", "At a charge of −2 the defect can capture a hole from the valence-band top, which frees 0.86 eV. Its luminescence isn't settled, since too much of its relaxation depends on how the final state lies in the supercell. The atoms then move, by 6.0 amu^½ Å in mass-weighted distance. Any error in DD-RSH-CAM's gap passes into these energies. The two charges' structures weren't found in matching places and orientations, and copies that are alike in the crystal can differ in energy in this supercell at its one k-point. So the final state was relaxed again from its copy nearest the initial structure, and ended 0.09 eV higher.", "Each layer's mean position in its plane was held, since in a supercell one defect can make whole layers slide, as it couldn't in a large crystal. That near the conduction-band bottom, and at so high a charge, (−2/−3) may not lie in the gap at all, given the error of the correction for the cell's size. No sure result came of the search for a distortion that traps a hole at a charge of −2, so a lower state at a charge of −1 may have been missed."]}, "run_times": ["HSE06 single point, with a search for lower states, in our DFT code (54 atoms): 169 s on 8 vCPUs (AMD EPYC).", "HSE06 relaxation, with a search for lower states, in our DFT code, 2 runs (54 atoms): 97 to 1,083 s each on 8 vCPUs (AMD EPYC, Intel Xeon).", "HSE06 band edges of the host in our DFT code (6 atoms): 5 s on 16 vCPUs (AMD EPYC).", "HSE06 relaxation of the host's own cell in our DFT code (6 atoms): 15 s on 8 vCPUs (AMD EPYC).", "HSE06 band edges of the host in our DFT code (6 atoms): 19 s on 8 vCPUs (AMD EPYC).", "HSE06 relaxation, with a search for lower states, in our DFT code, 11 runs (54 atoms): 19 to 40 s each on one H200.", "DD-RSH-CAM single point, with a search for lower states, in our DFT code (54 atoms): 373 s on 8 vCPUs (AMD EPYC).", "DD-RSH-CAM relaxation, with a search for lower states, in our DFT code, 2 runs (54 atoms): 121 to 937 s each on 8 vCPUs (AMD EPYC, Intel Xeon).", "DD-RSH-CAM band edges of the host in our DFT code (6 atoms): 8 s on 16 vCPUs (AMD EPYC).", "DD-RSH-CAM relaxation of the host's own cell in our DFT code (6 atoms): 13 s on 8 vCPUs (AMD EPYC).", "DD-RSH-CAM band edges of the host in our DFT code (6 atoms): 12 s on 8 vCPUs (AMD EPYC).", "DD-RSH-CAM relaxation, with a search for lower states, in our DFT code, 11 runs (54 atoms): 28 to 44 s each on one H200.", "HSE06 single point, with a search for lower states, in our DFT code (54 atoms): 12 s on one H200.", "DD-RSH-CAM single point, with a search for lower states, in our DFT code (54 atoms): 21 s on one H200.", "HSE06 single point of a reference in our DFT code, 2 runs (1 to 2 atoms): 11 to 14 s each on 8 vCPUs (AMD EPYC, Intel Xeon).", "r²SCAN+rVV10 single point, with a search for lower states, in our DFT code, 5 runs (54 atoms): 24 to 282 s each on 8 vCPUs (AMD EPYC, Intel Xeon).", "r²SCAN+rVV10 single point of a reference in our DFT code, 2 runs (1 to 2 atoms): 4 to 5 s each on 8 vCPUs (Intel Xeon).", "G₀W₀ of the host in our DFT code (6 atoms): 26 s on 16 vCPUs (Intel Xeon).", "G₀W₀ of a doped supercell in our DFT code, 2 runs (54 atoms): 39 to 44 s each on 16 vCPUs (AMD EPYC)."]}